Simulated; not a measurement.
{"formula": "Sb3O4F", "space_group": "P2/c", "property": "band gap", "method": {"name": "HSE06, without phonons or spin–orbit coupling, but for the values that name the coupling", "program": "dft", "known_error": "In our tests on 31 oxides and halides of Zn, Cd, Ga, In, Ge, Sn or Sb, HSE06's gap was nearly always narrower than the measured one, by 0.55 eV on average."}, "notes": ["HSE06's band edges were sought on its k-mesh, at points where the ground state's bands lie at or near their edges, and where its own levels pointed to a narrower gap. So a place that symmetry doesn't fix is usually taken from those bands, and is only rough.", "The change that spin–orbit coupling makes to the gap is from HSE06 made self-consistent with it.", "Coordinates of k are in the reciprocal axes of the conventional cell."], "caution": "The crystal's structure or ground state is in some doubt; see the notes after the results.", "structure": {"cell": {"a": 9.475, "b": 5.047, "c": 5.517, "beta": 89.67}, "sites": [["Sb", "2e", 0, 0.1892, 0.25], ["Sb", "4g", 0.3145, 0.2779, 0.6532], ["O", "4g", 0.1177, 0.095, 0.5862], ["O", "4g", 0.2397, 0.4344, 0.9533], ["F", "2f", 0.5, 0.4359, 0.25]], "relaxed_in": "r²SCAN", "starting_structure": "a calculated one from the Materials Project"}, "values": {"band_gap_eV": 3.72, "gap_type": "indirect", "valence_top_at": "zone-boundary point k = (0.5, 0.5, 0)", "conduction_bottom_at": "near k = (0.28, 0, −0.11)", "least_direct_gap_eV": 3.93, "least_direct_gap_at": "near k = (0.39, 0, −0.04)", "band_gap_with_spin_orbit_eV": 3.69, "least_direct_gap_with_spin_orbit_eV": 3.9}, "ground_state": {"method": "r²SCAN", "program": "dft", "energy_above_hull_meV_per_atom": 15, "band_gap_eV": 3.04, "band_gap_with_spin_orbit_eV": 3.01, "magnetic_order": "none"}, "notes_on_the_results": {"notes": ["The remaining notes are on the crystal's structure and ground state.", "Learned potentials relaxed some other structures of this formula and put them higher, and DFT didn't calculate them, so one may still be lower."]}, "run_times": {"this_property": ["HSE06 single point with band energies, 2 runs (16 atoms): 13 s (18 k-points, bands at 2 k-points) and 16 s (24 k-points, bands at 7 k-points) on 16 vCPUs (AMD EPYC).", "HSE06+SOC single point with band energies (16 atoms, 18 k-points, bands at 2 k-points): 80 s on 16 vCPUs (AMD EPYC).", "Together these used 29 vCPU-minutes."]}}